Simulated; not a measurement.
{"formula": "SnI3Cl", "space_group": "P2_1", "property": "relaxed structure and formation energy", "method": {"name": "r²SCAN+rVV10", "program": "dft", "known_error": "On crystals of molecules or chains in our tests, it missed measured formation enthalpies by 0.07 eV per atom and volumes by 3% on average. Its competing phases and elements may have used any of our builds. Put on one zero, their energies agreed within 0.13 meV per atom in nine of ten, but about one magnetic run in fifty ended in another state."}, "notes": ["The values with spin–orbit coupling rest on a further run, with no atom moved. All the others leave it out.", "The hull is built from a list of measured and predicted phases of these elements, in the same method. Most of those were relaxed by a learned potential and then loosely by DFT, which in a few left the potential's cell as it was.", "The cohesive energy is relative to free atoms, and not to free molecules.", "A label such as I1 counts that element's sites, in the structure's order.", "The formation energy is relative to grey Sn, solid I₂ and Cl₂ molecules.", "With spin–orbit coupling a gap in r²SCAN+rVV10 is usually too narrow, so it needn't be nearer the real one than the gap without."], "caution": "Some of these results are doubtful; see the notes after them.", "structure": {"cell": {"a": 7.365, "b": 6.957, "c": 8.493, "beta": 90.2}, "sites": [["Sn", "2a", 0.1655, 0, 0.2509], ["I", "2a", 0.1762, 0.3765, 0.7502], ["I", "2a", 0.3392, 0.8728, 0.507], ["I", "2a", 0.3391, 0.8706, -0.0035], ["Cl", "2a", 0.1806, 0.3357, 0.2498]], "relaxed_in": "r²SCAN+rVV10", "before_relaxation": {"source": "a calculated one from the Open Quantum Materials Database", "space_group": "P2_1", "cell": {"a": 7.502, "b": 6.986, "c": 10.916, "beta": 90.65}, "sites": [["Sn", "2a", 0.1339, 0, 0.2514], ["I", "2a", 0.219, 0.4274, 0.7549], ["I", "2a", 0.2884, 0.8598, 0.4562], ["I", "2a", 0.2934, 0.8597, 0.0505], ["Cl", "2a", 0.1758, 0.3332, 0.2514]]}}, "values": {"formation_energy_eV_per_atom": -0.574, "energy_above_hull_meV_per_atom": 24, "cohesive_energy_eV_per_atom": 2.4, "band_gap_eV": 1.98, "gap_is_direct": true, "least_direct_gap_eV": 1.98, "density_g_per_cm3": 4.08, "volume_Å3_per_atom": 43.52, "magnetic_order": "none", "formation_energy_with_spin_orbit_eV_per_atom": -0.57, "band_gap_with_spin_orbit_eV": 1.82, "least_direct_gap_with_spin_orbit_eV": 1.83, "dimensions_of_bonding": 0, "is_polar": true, "nearest_neighbours_Å": {"Sn–Cl": 2.34, "Sn–I": 2.66}, "neighbours": {"Sn": "1 Cl at 2.34 Å and 3 I (1 at 2.66 and 2 at 2.67 Å) [SnClI₃ tetrahedron]", "I1": "1 Sn at 2.66 Å", "I2": "1 Sn at 2.67 Å", "I3": "1 Sn at 2.67 Å", "Cl": "1 Sn at 2.34 Å"}, "lowest_mixture_of_other_formulas": [{"formula": "SnI4", "space_group": "Pa-3", "share_of_atoms": 0.75, "formation_energy_eV_per_atom": -0.404, "structure_is_from": "the Materials Project"}, {"formula": "SnCl4", "space_group": "P2_1/c", "share_of_atoms": 0.25, "formation_energy_eV_per_atom": -1.183, "structure_is_from": "the Materials Project"}], "energy_above_that_mixture_meV_per_atom": 24}, "notes_on_the_results": {"notes": ["DFT reaches this structure both by itself and after a learned potential has taken the relaxation's first steps. No distortion of lower symmetry was looked for, except any that an order of spins or orbitals brings, so the crystal may be unstable against one.", "The crystal's relaxation moved far from the starting structure.", "The crystal's structure is within 0.1 Å of space group Pmn2_1.", "The strongest bonds, judged by their lengths, form separate SnI₃Cl groups, and the shortest contact between those is I–Cl at 4.10 Å.", "No other structure of this formula was found to lie lower.", "No moments survive from a start with parallel spins.", "The band gap is direct, at the zone-boundary point k = (0.5, 0, 0). Here k is in the reciprocal axes of the conventional cell.", "In our tests on crystals of molecules, so narrow a gap in r²SCAN+rVV10 was typically 25 to 40% narrower than HSE06's, which may itself be too narrow."]}, "run_times": {"relaxation_and_ground_state": ["The learned potential PET-MAD, first guess at the structure, which DFT may not use (10 atoms): 8 s on 4 vCPUs (AMD EPYC).", "r²SCAN+rVV10 single point, 3 runs (10 atoms): from 6 s (3×3×3 k-mesh) to 50 s (24 k-points, spin-polarised) on 4 vCPUs, summing to 1.7 min.", "r²SCAN+rVV10 relaxation, 4 runs (10 atoms): from 7 s (24 k-points, 2 steps) to 53 s (24 k-points, 25 steps) on 16 vCPUs (Intel Xeon), summing to 85 s.", "r²SCAN+rVV10 relaxation (10 atoms, 12 k-points, 10 steps): 61 s on 4 vCPUs (Intel Xeon).", "r²SCAN+rVV10 single point with band energies, 2 runs (10 atoms, 24 k-points): 10 s (bands at 33 k-points) and 17 s (bands at 70 k-points) on 16 vCPUs (Intel Xeon).", "r²SCAN+rVV10 single point with band energies (10 atoms, 24 k-points, bands at 10 k-points): 8 s on 4 vCPUs (AMD EPYC).", "r²SCAN+rVV10+SOC single point with band energies, 2 runs (10 atoms, 3×3×3 k-mesh): 19 s (bands at 11 k-points) and 34 s (with a search for the band edges over many further k-points) on 16 vCPUs (Intel Xeon).", "Together these used 56 vCPU-minutes."]}}